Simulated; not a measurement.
{"formula": "Rb4PbP2S8", "space_group": "Ibam", "property": "electric field gradients and quadrupole couplings", "method": {"name": "r²SCAN+rVV10", "program": "dft", "known_error": "In our tests on 74 crystals, 83 quadrupole couplings of various elements lay typically 10% from the measured ones, and within 25% four times in five, though small ones can be far off."}, "notes": ["The gradients are for atoms at rest. Vzz is the tensor's principal value of largest size. A coupling is the size of eQVzz/h, for the isotope's tabulated quadrupole moment Q (Stone, IAEA, INDC(NDS)-0833, 2021). A site's number counts its element's sites in the structure's order.", "Spin–orbit coupling is left out, which can move the gradients at and beside Pb. In our tests it moved some heavy elements' by next to nothing, and Bi's in Bi₂Se₃ by over half.", "We haven't compared a gradient at Pb with measurement, so the known error doesn't cover it.", "The remaining notes are on the crystal's structure and ground state.", "The gap in r²SCAN+rVV10 is typically 20 to 30% too narrow, by our tests.", "With spin–orbit coupling a gap in r²SCAN+rVV10 is usually too narrow, so it needn't be nearer the real one than the gap without."], "structure": {"cell": {"a": 8.996, "b": 18.175, "c": 9.949}, "sites": [["Rb", "8g", 0, 0.2412, 0.25], ["Rb", "8j", 0.1242, 0.4155, 0], ["Pb", "4a", 0, 0, 0.25], ["P", "8j", 0.2036, 0.1275, 0], ["S", "8j", 0.0213, 0.8943, 0], ["S", "8j", 0.2488, 0.237, 0], ["S", "16k", 0.2083, 0.4204, 0.3319]], "relaxed_in": "r²SCAN+rVV10", "starting_structure": "a guess, made by putting other elements into another crystal's structure, and relaxing or resizing it with learned potentials"}, "values": {"sites": {"Rb1": {"Vzz_1e21_V_per_m2": 4.45, "asymmetry": 0.52, "Vzz_axis": "along b", "isotope": "87Rb", "quadrupole_coupling_size_MHz": 14.3, "highest_NQR_line_MHz": 7.5}, "Rb2": {"Vzz_1e21_V_per_m2": 1.91, "asymmetry": 0.14, "Vzz_axis": "at 78° to its shortest bond (to S)", "isotope": "87Rb", "quadrupole_coupling_size_MHz": 6.15, "highest_NQR_line_MHz": 3.09}, "Pb": {"Vzz_1e21_V_per_m2": -8.43, "asymmetry": 0.7}, "P": {"Vzz_1e21_V_per_m2": 1.15, "asymmetry": 0.31}, "S1": {"Vzz_1e21_V_per_m2": 16.5, "asymmetry": 0.23, "isotope": "33S", "quadrupole_coupling_size_MHz": 27.7, "highest_NQR_line_MHz": 14.0}, "S2": {"Vzz_1e21_V_per_m2": 19.1, "asymmetry": 0.09, "isotope": "33S", "quadrupole_coupling_size_MHz": 32.1, "highest_NQR_line_MHz": 16.1}, "S3": {"Vzz_1e21_V_per_m2": 17.6, "asymmetry": 0.18, "isotope": "33S", "quadrupole_coupling_size_MHz": 29.5, "highest_NQR_line_MHz": 14.8}}}, "ground_state": {"method": "r²SCAN+rVV10", "program": "dft", "energy_above_hull_meV_per_atom": 0, "magnetic_order": "none"}, "run_times": {"this_property": ["r²SCAN+rVV10 single point with electric field gradients (30 atoms, 48 k-points): 32 s on 16 vCPUs (Intel Xeon)."]}}